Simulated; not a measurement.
{"material": "amorphous Be₀.₉Ga₀.₁O₁.₀₅ on GaN", "family": "amorphous insulators on GaN and silicon carbide", "design": {"channel": "GaN", "host": "Be", "guest": "Ga", "share": 0.1, "nitrogen": 0}, "what": "one periodic stack of amorphous Be₀.₉Ga₀.₁O₁.₀₅ and GaN(0001), with two interfaces", "formula": "Be68Ga128H18N120O89", "method": "Quenched from the melt with the learned potential PET-MAD, and partly relaxed in r²SCAN with the channel's inner planes held. The barriers use this stack's line-up, HSE06 edges for the channel, and dielectric-dependent PBE0 edges for the vibrating glass. The channel is two mirrored halves, whose backs are capped with hydrogen and face each other across a gap.", "check_against_measurements": {"summary": "Barriers for holes were compared with 18 photoemission values from three groups, mostly of simple oxides on GaN. A change of insulator within one group's values was 0.63 eV off, against 1.03 eV for predicting no change, but among the metal oxides alone it was hardly better than predicting no change. Barriers for electrons failed the same check (1.6 eV off, no better than no change), and oxynitrides, the interface's own dipole and the other properties are unchecked.", "properties": {"barrier for holes": {"bar": "missed, with an error in a change of 0.63 eV, where 0.5 was allowed and predicting no change gives 1.03", "least_change_taken_as_resolved": "0.65 eV"}}, "failed": {"barrier for electrons": "an error in a change of 1.63 eV, against a bar of 0.50 and 1.60 for predicting no change"}}, "known_limit": "Against 12 measured cases on GaN and SiC, ten of this method's conduction edges were within about 0.8 eV, as often high as low. MgO's was about 3 eV too low, and that of an oxide of Al and Ti 1.5 eV too high. So a change in the barrier for electrons between insulators was no better than predicting none.", "caveats": ["By our own rule, a cell is partly crystallised if its cations' strongest Bragg peak is over half a perfect crystal's. Glassy ones have 0.15 to 0.4 of it, and some lie between.", "The hybrid's gaps of these glasses can miss those of real films by about 2 eV either way. Silica's is 9.9 eV against a measured 8.9 (Afanas'ev and Stesmans, 2000), and MgO's barriers on GaN are 2.3 eV for holes and 0.1 for electrons, against a measured 1.2 and 2.8 (Supardan and colleagues, 2019)."], "quench_ps": 14.7, "partly_crystallised": false, "strongest_bragg_peak_of_the_cations": 0.155, "barriers_ev": {"electrons": 2.269, "holes": 2.023}, "r2scan_gap_at_one_k_point_ev": 2.35, "largest_force_left_ev_angstrom": 0.074, "structure_from_learned_potential": {"lattice_angstrom": [[9.567, 5.524, 0.0], [-9.567, 5.524, 0.0], [0.0, 0.0, 45.67]], "sites_fractional": [["Ga", 0.0085, 0.5003, 0.6142], ["Ga", 0.1624, 0.8307, 0.6144], ["Ga", 0.0067, 0.0077, 0.6123], ["Ga", 0.1767, 0.3373, 0.614], ["Ga", 0.3374, 0.6643, 0.6142], ["Ga", 0.3353, 0.1684, 0.613], ["Ga", 0.5092, 0.5073, 0.6153], ["Ga", 0.6771, 0.8444, 0.6146], ["Ga", 0.5036, 0.0056, 0.6134], ["Ga", 0.6762, 0.3371, 0.6168], ["Ga", 0.8354, 0.6719, 0.6162], ["Ga", 0.8412, 0.1706, 0.6133], ["N", 0.1721, 0.669, 0.6006], ["N", 0.3326, 0.9975, 0.6004], ["N", 0.1741, 0.172, 0.5984], ["N", 0.3416, 0.5019, 0.5993], ["N", 0.5035, 0.8371, 0.6018], ["N", 0.5083, 0.3366, 0.6023], ["N", 0.6727, 0.6741, 0.6007], ["N", 0.8393, 0.0058, 0.5986], ["N", 0.6725, 0.1708, 0.6006], ["N", 0.8399, 0.5049, 0.6022], ["N", 0.9999, 0.8357, 0.6002], ["N", 0.0086, 0.3355, 0.5996], ["Ga", 0.1675, 0.6669, 0.5577], ["Ga", 0.3326, 0.9991, 0.5575], ["Ga", 0.1673, 0.1676, 0.5567], ["Ga", 0.3343, 0.4997, 0.5573], ["Ga", 0.5005, 0.8335, 0.5581], ["Ga", 0.5016, 0.3342, 0.5584], ["Ga", 0.6677, 0.6678, 0.558], ["Ga", 0.8338, 0.0006, 0.5568], ["Ga", 0.6678, 0.1678, 0.5577], ["Ga", 0.8341, 0.5008, 0.5585], ["Ga", 0.9994, 0.8332, 0.5576], ["Ga", 0.0015, 0.3334, 0.5573], ["N", 0.0, 0.5, 0.5435], ["N", 0.1667, 0.8333, 0.5435], ["N", 0.0, 0.0, 0.5435], ["N", 0.1667, 0.3333, 0.5435], ["N", 0.3333, 0.6667, 0.5435], ["N", 0.3333, 0.1667, 0.5435], ["N", 0.5, 0.5, 0.5435], ["N", 0.6667, 0.8333, 0.5435], ["N", 0.5, 0.0, 0.5435], ["N", 0.6667, 0.3333, 0.5435], ["N", 0.8333, 0.6667, 0.5435], ["N", 0.8333, 0.1667, 0.5435], ["Ga", 0.0, 0.5, 0.5006], ["Ga", 0.1667, 0.8333, 0.5006], ["Ga", 0.0, 0.0, 0.5006], ["Ga", 0.1667, 0.3333, 0.5006], ["Ga", 0.3333, 0.6667, 0.5006], ["Ga", 0.3333, 0.1667, 0.5006], ["Ga", 0.5, 0.5, 0.5006], ["Ga", 0.6667, 0.8333, 0.5006], ["Ga", 0.5, 0.0, 0.5006], ["Ga", 0.6667, 0.3333, 0.5006], ["Ga", 0.8333, 0.6667, 0.5006], ["Ga", 0.8333, 0.1667, 0.5006], ["N", 0.1667, 0.6667, 0.4866], ["N", 0.3333, 1.0, 0.4866], ["N", 0.1667, 0.1667, 0.4866], ["N", 0.3333, 0.5, 0.4866], ["N", 0.5, 0.8333, 0.4866], ["N", 0.5, 0.3333, 0.4866], ["N", 0.6667, 0.6667, 0.4866], ["N", 0.8333, 1.0, 0.4866], ["N", 0.6667, 0.1667, 0.4866], ["N", 0.8333, 0.5, 0.4866], ["N", 0.0, 0.8333, 0.4866], ["N", 1.0, 0.3333, 0.4866], ["Ga", 0.1667, 0.6667, 0.4438], ["Ga", 0.3333, 1.0, 0.4438], ["Ga", 0.1667, 0.1667, 0.4438], ["Ga", 0.3333, 0.5, 0.4438], ["Ga", 0.5, 0.8333, 0.4438], ["Ga", 0.5, 0.3333, 0.4438], ["Ga", 0.6667, 0.6667, 0.4438], ["Ga", 0.8333, 1.0, 0.4438], ["Ga", 0.6667, 0.1667, 0.4438], ["Ga", 0.8333, 0.5, 0.4438], ["Ga", 0.0, 0.8333, 0.4438], ["Ga", 1.0, 0.3333, 0.4438], ["N", 0.0, 0.5, 0.4297], ["N", 0.1667, 0.8333, 0.4297], ["N", 0.0, 0.0, 0.4297], ["N", 0.1667, 0.3333, 0.4297], ["N", 0.3333, 0.6667, 0.4297], ["N", 0.3333, 0.1667, 0.4297], ["N", 0.5, 0.5, 0.4297], ["N", 0.6667, 0.8333, 0.4297], ["N", 0.5, 0.0, 0.4297], ["N", 0.6667, 0.3333, 0.4297], ["N", 0.8333, 0.6667, 0.4297], ["N", 0.8333, 0.1667, 0.4297], ["Ga", 0.0, 0.5, 0.3869], ["Ga", 0.1667, 0.8333, 0.3869], ["Ga", 0.0, 0.0, 0.3869], ["Ga", 0.1667, 0.3333, 0.3869], ["Ga", 0.3333, 0.6667, 0.3869], ["Ga", 0.3333, 0.1667, 0.3869], ["Ga", 0.5, 0.5, 0.3869], ["Ga", 0.6667, 0.8333, 0.3869], ["Ga", 0.5, 0.0, 0.3869], ["Ga", 0.6667, 0.3333, 0.3869], ["Ga", 0.8333, 0.6667, 0.3869], ["Ga", 0.8333, 0.1667, 0.3869], ["N", 0.1667, 0.6667, 0.3729], ["N", 0.3333, 1.0, 0.3729], ["N", 0.1667, 0.1667, 0.3729], ["N", 0.3333, 0.5, 0.3729], ["N", 0.5, 0.8333, 0.3729], ["N", 0.5, 0.3333, 0.3729], ["N", 0.6667, 0.6667, 0.3729], ["N", 0.8333, 1.0, 0.3729], ["N", 0.6667, 0.1667, 0.3729], ["N", 0.8333, 0.5, 0.3729], ["N", 0.0, 0.8333, 0.3729], ["N", 1.0, 0.3333, 0.3729], ["H", 0.3333, 1.0, 0.3505], ["H", 0.1667, 0.1667, 0.3505], ["H", 0.3333, 0.5, 0.3505], ["H", 0.5, 0.8333, 0.3505], ["H", 0.6667, 0.6667, 0.3505], ["H", 0.6667, 0.1667, 0.3505], ["H", 0.8333, 0.5, 0.3505], ["H", 0.0, 0.8333, 0.3505], ["H", 1.0, 0.3333, 0.3505], ["Ga", 0.9914, 0.4965, 0.0021], ["Ga", 0.1639, 0.8331, 0.003], ["Ga", 0.9864, 0.9935, 0.001], ["Ga", 0.171, 0.3406, 0.0032], ["Ga", 0.3264, 0.666, 0.9996], ["Ga", 0.3151, 0.1544, 0.9973], ["Ga", 0.4998, 0.5004, 0.9981], ["Ga", 0.6506, 0.83, 0.9992], ["Ga", 0.4937, 0.0057, 0.9994], ["Ga", 0.6625, 0.3279, 0.0008], ["Ga", 0.8291, 0.6667, 0.9997], ["Ga", 0.8406, 0.1701, 0.9993], ["N", 0.1599, 0.662, 0.0148], ["N", 0.3283, 0.0015, 0.0155], ["N", 0.1564, 0.1636, 0.0138], ["N", 0.3394, 0.5074, 0.0147], ["N", 0.4889, 0.8358, 0.0136], ["N", 0.4898, 0.3258, 0.0114], ["N", 0.662, 0.6679, 0.0131], ["N", 0.8203, 0.9946, 0.0139], ["N", 0.669, 0.1641, 0.0136], ["N", 0.8249, 0.4986, 0.0146], ["N", 0.995, 0.8312, 0.0145], ["N", 0.0007, 0.3365, 0.0155], ["Ga", 0.1665, 0.6658, 0.0573], ["Ga", 0.3335, 0.001, 0.0573], ["Ga", 0.166, 0.1657, 0.0567], ["Ga", 0.3353, 0.502, 0.0571], ["Ga", 0.4986, 0.834, 0.0564], ["Ga", 0.4978, 0.3319, 0.0557], ["Ga", 0.6659, 0.6669, 0.0562], ["Ga", 0.8312, 0.9993, 0.0566], ["Ga", 0.6672, 0.1658, 0.0565], ["Ga", 0.8322, 0.5002, 0.0571], ["Ga", 0.9991, 0.8329, 0.0571], ["Ga", 0.9997, 0.3334, 0.0576], ["N", 0.0, 0.5, 0.0709], ["N", 0.1667, 0.8333, 0.0709], ["N", 0.0, 0.0, 0.0709], ["N", 0.1667, 0.3333, 0.0709], ["N", 0.3333, 0.6667, 0.0709], ["N", 0.3333, 0.1667, 0.0709], ["N", 0.5, 0.5, 0.0709], ["N", 0.6667, 0.8333, 0.0709], ["N", 0.5, 0.0, 0.0709], ["N", 0.6667, 0.3333, 0.0709], ["N", 0.8333, 0.6667, 0.0709], ["N", 0.8333, 0.1667, 0.0709], ["Ga", 0.0, 0.5, 0.1137], ["Ga", 0.1667, 0.8333, 0.1137], ["Ga", 0.0, 0.0, 0.1137], ["Ga", 0.1667, 0.3333, 0.1137], ["Ga", 0.3333, 0.6667, 0.1137], ["Ga", 0.3333, 0.1667, 0.1137], ["Ga", 0.5, 0.5, 0.1137], ["Ga", 0.6667, 0.8333, 0.1137], ["Ga", 0.5, 0.0, 0.1137], ["Ga", 0.6667, 0.3333, 0.1137], ["Ga", 0.8333, 0.6667, 0.1137], ["Ga", 0.8333, 0.1667, 0.1137], ["N", 0.1667, 0.6667, 0.1278], ["N", 0.3333, 1.0, 0.1278], ["N", 0.1667, 0.1667, 0.1278], ["N", 0.3333, 0.5, 0.1278], ["N", 0.5, 0.8333, 0.1278], ["N", 0.5, 0.3333, 0.1278], ["N", 0.6667, 0.6667, 0.1278], ["N", 0.8333, 1.0, 0.1278], ["N", 0.6667, 0.1667, 0.1278], ["N", 0.8333, 0.5, 0.1278], ["N", 0.0, 0.8333, 0.1278], ["N", 1.0, 0.3333, 0.1278], ["Ga", 0.1667, 0.6667, 0.1706], ["Ga", 0.3333, 1.0, 0.1706], ["Ga", 0.1667, 0.1667, 0.1706], ["Ga", 0.3333, 0.5, 0.1706], ["Ga", 0.5, 0.8333, 0.1706], ["Ga", 0.5, 0.3333, 0.1706], ["Ga", 0.6667, 0.6667, 0.1706], ["Ga", 0.8333, 1.0, 0.1706], ["Ga", 0.6667, 0.1667, 0.1706], ["Ga", 0.8333, 0.5, 0.1706], ["Ga", 0.0, 0.8333, 0.1706], ["Ga", 1.0, 0.3333, 0.1706], ["N", 0.0, 0.5, 0.1846], ["N", 0.1667, 0.8333, 0.1846], ["N", 0.0, 0.0, 0.1846], ["N", 0.1667, 0.3333, 0.1846], ["N", 0.3333, 0.6667, 0.1846], ["N", 0.3333, 0.1667, 0.1846], ["N", 0.5, 0.5, 0.1846], ["N", 0.6667, 0.8333, 0.1846], ["N", 0.5, 0.0, 0.1846], ["N", 0.6667, 0.3333, 0.1846], ["N", 0.8333, 0.6667, 0.1846], ["N", 0.8333, 0.1667, 0.1846], ["Ga", 0.0, 0.5, 0.2275], ["Ga", 0.1667, 0.8333, 0.2275], ["Ga", 0.0, 0.0, 0.2275], ["Ga", 0.1667, 0.3333, 0.2275], ["Ga", 0.3333, 0.6667, 0.2275], ["Ga", 0.3333, 0.1667, 0.2275], ["Ga", 0.5, 0.5, 0.2275], ["Ga", 0.6667, 0.8333, 0.2275], ["Ga", 0.5, 0.0, 0.2275], ["Ga", 0.6667, 0.3333, 0.2275], ["Ga", 0.8333, 0.6667, 0.2275], ["Ga", 0.8333, 0.1667, 0.2275], ["N", 0.1667, 0.6667, 0.2415], ["N", 0.3333, 1.0, 0.2415], ["N", 0.1667, 0.1667, 0.2415], ["N", 0.3333, 0.5, 0.2415], ["N", 0.5, 0.8333, 0.2415], ["N", 0.5, 0.3333, 0.2415], ["N", 0.6667, 0.6667, 0.2415], ["N", 0.8333, 1.0, 0.2415], ["N", 0.6667, 0.1667, 0.2415], ["N", 0.8333, 0.5, 0.2415], ["N", 0.0, 0.8333, 0.2415], ["N", 1.0, 0.3333, 0.2415], ["H", 0.3333, 1.0, 0.2638], ["H", 0.1667, 0.1667, 0.2638], ["H", 0.3333, 0.5, 0.2638], ["H", 0.5, 0.8333, 0.2638], ["H", 0.6667, 0.6667, 0.2638], ["H", 0.6667, 0.1667, 0.2638], ["H", 0.8333, 0.5, 0.2638], ["H", 0.0, 0.8333, 0.2638], ["H", 1.0, 0.3333, 0.2638], ["Ga", 0.5286, 0.8058, 0.755], ["O", 0.3827, 0.058, 0.7761], ["Be", 0.3802, 0.5266, 0.8281], ["O", 0.888, 0.844, 0.7447], ["Be", 0.7683, 0.635, 0.8201], ["Be", 0.4504, 0.7728, 0.9414], ["O", 0.3329, 0.4241, 0.7578], ["Be", 0.424, 0.4503, 0.8886], ["Be", 0.0422, 0.5511, 0.681], ["Ga", 0.1955, 0.6669, 0.7371], ["O", 0.3268, 0.4822, 0.6994], ["O", 0.1176, 0.6159, 0.7967], ["O", 0.0438, 0.9049, 0.9207], ["O", 0.0991, 0.2641, 0.8714], ["Be", 0.3725, 0.5067, 0.6657], ["Be", 0.1016, 0.042, 0.9423], ["Be", 0.6972, 0.1015, 0.7297], ["Be", 0.5202, 0.0444, 0.784], ["Be", 0.7966, 0.9121, 0.8936], ["O", 0.3621, 0.667, 0.7398], ["O", 0.0687, 0.1609, 0.9274], ["Be", 0.9238, 0.5681, 0.8983], ["Be", 0.1262, 0.837, 0.9048], ["Be", 0.1296, 0.4986, 0.8168], ["Be", 0.38, 0.894, 0.8916], ["Be", 0.2964, 0.6845, 0.8512], ["Be", 0.3032, 0.9758, 0.949], ["Be", 0.7748, 0.2595, 0.767], ["Be", 0.1726, 0.1596, 0.6633], ["O", 0.0784, 0.8632, 0.869], ["Be", 0.7547, 0.4976, 0.7715], ["Be", 0.9076, 0.2478, 0.8179], ["O", 0.2196, 0.3318, 0.6537], ["O", 0.0697, 0.6754, 0.9111], ["O", 0.0602, 0.4895, 0.7458], ["Be", 0.6137, 0.3535, 0.8989], ["O", 0.2966, 0.132, 0.6528], ["Be", 0.8239, 0.4414, 0.9473], ["O", 0.689, 0.3171, 0.9609], ["O", 0.5014, 0.5002, 0.9568], ["O", 0.6169, 0.442, 0.7534], ["O", 0.035, 0.1623, 0.7479], ["O", 0.6666, 0.8862, 0.8156], ["O", 0.8953, 0.0364, 0.6985], ["Be", 0.177, 0.7736, 0.7923], ["Be", 0.6022, 0.8099, 0.6765], ["O", 0.8256, 0.6752, 0.6575], ["Be", 0.3449, 0.4212, 0.9439], ["Be", 0.0265, 0.1652, 0.7124], ["O", 0.1861, 0.6782, 0.6951], ["Be", 0.6375, 0.1774, 0.6696], ["Be", 0.9205, 0.1858, 0.7589], ["Be", 0.3319, 0.6991, 0.6804], ["O", 0.1648, 0.5359, 0.8544], ["Be", 0.3636, 0.0565, 0.6661], ["O", 0.6677, 0.3088, 0.8705], ["Ga", 0.7813, 0.8779, 0.7179], ["Be", 0.7288, 0.0479, 0.8171], ["O", 0.2826, 0.8067, 0.8634], ["O", 0.8589, 0.1265, 0.8394], ["O", 0.2491, 0.0883, 0.959], ["Be", 0.0725, 0.2675, 0.9498], ["O", 0.8263, 0.6683, 0.9593], ["Be", 0.2628, 0.9671, 0.7559], ["O", 0.0299, 0.4681, 0.6531], ["O", 0.6704, 0.8587, 0.8726], ["Be", 0.6634, 0.6031, 0.6771], ["Be", 0.3316, 0.5143, 0.7318], ["O", 0.5733, 0.4768, 0.8971], ["O", 0.68, 0.4834, 0.8318], ["O", 0.9061, 0.464, 0.6989], ["Be", 0.4738, 0.9663, 0.6871], ["O", 0.7123, 0.9021, 0.6532], ["O", 0.2171, 0.4213, 0.8136], ["Ga", 0.1393, 0.6607, 0.9463], ["O", 0.5018, 0.0553, 0.6537], ["O", 0.4685, 0.8751, 0.7841], ["O", 0.9443, 0.9611, 0.9611], ["O", 0.1872, 0.8299, 0.9634], ["O", 0.6754, 0.9484, 0.7357], ["Be", 0.9718, 0.3187, 0.6675], ["Be", 0.8713, 0.0364, 0.6641], ["O", 0.407, 0.686, 0.8293], ["Be", 0.5338, 0.1602, 0.7289], ["Be", 0.9401, 0.8565, 0.8573], ["O", 0.1831, 0.1924, 0.6992], ["O", 0.8326, 0.4194, 0.7743], ["Be", 0.5075, 0.818, 0.8122], ["O", 0.9203, 0.1939, 0.9623], ["Be", 0.5584, 0.1905, 0.9447], ["Be", 0.5213, 0.3798, 0.8273], ["O", 0.4681, 0.047, 0.9609], ["O", 0.7021, 0.3256, 0.6576], ["O", 0.7799, 0.9978, 0.9199], ["O", 0.3105, 0.3872, 0.9123], ["Be", 0.9954, 0.5033, 0.7758], ["O", 0.2315, 0.1314, 0.8917], ["Be", 0.711, 0.8335, 0.8424], ["O", 0.8122, 0.7681, 0.8388], ["O", 0.6644, 0.4809, 0.6966], ["Be", 0.7795, 0.7419, 0.7668], ["O", 0.2094, 0.3716, 0.9636], ["O", 0.0169, 0.0466, 0.6515], ["O", 0.6561, 0.7289, 0.696], ["O", 0.3319, 0.6197, 0.6531], ["O", 0.8612, 0.178, 0.654], ["Be", 0.1826, 0.2448, 0.8993], ["O", 0.2943, 0.9494, 0.9123], ["O", 0.7882, 0.4832, 0.9175], ["O", 0.4517, 0.4471, 0.8074], ["O", 0.3255, 0.9596, 0.6929], ["O", 0.2129, 0.1821, 0.7916], ["Be", 0.0324, 0.8889, 0.7292], ["O", 0.3091, 0.671, 0.9579], ["O", 0.5013, 0.2194, 0.9166], ["O", 0.6192, 0.7037, 0.7642], ["O", 0.7586, 0.77, 0.9199], ["Ga", 0.565, 0.1481, 0.8497], ["O", 0.5917, 0.8123, 0.9596], ["Be", 0.9666, 0.1333, 0.8615], ["Be", 0.1847, 0.8483, 0.849], ["Be", 0.3484, 0.1157, 0.9061], ["O", 0.799, 0.6421, 0.7868], ["O", 0.6045, 0.1147, 0.7024], ["O", 0.4464, 0.2299, 0.7201], ["Be", 0.6979, 0.8564, 0.935], ["Be", 0.0055, 0.4868, 0.8523], ["O", 0.4585, 0.8206, 0.9101], ["Be", 0.0855, 0.996, 0.8896], ["Be", 0.901, 0.8183, 0.9406], ["Be", 0.907, 0.0744, 0.9404], ["Be", 0.7581, 0.4453, 0.8544], ["O", 0.186, 0.8063, 0.7576], ["O", 0.9655, 0.3977, 0.8244], ["Be", 0.5693, 0.3912, 0.7211], ["Ga", 0.6686, 0.5756, 0.9305], ["O", 0.0392, 0.8216, 0.7011], ["O", 0.1961, 0.8924, 0.8158], ["O", 0.6149, 0.1429, 0.7557], ["Be", 0.1358, 0.1262, 0.7622], ["Ga", 0.5161, 0.5127, 0.7701], ["Be", 0.7678, 0.4396, 0.6836], ["Ga", 0.3019, 0.0921, 0.8078], ["O", 0.8477, 0.2371, 0.7361], ["Be", 0.2774, 0.3537, 0.7919], ["O", 0.0426, 0.3175, 0.6978], ["Be", 0.196, 0.3441, 0.6892], ["Be", 0.9594, 0.3799, 0.7204], ["O", 0.9448, 0.9848, 0.8749], ["O", 0.5221, 0.537, 0.6552], ["O", 0.4764, 0.829, 0.6862], ["O", 0.9111, 0.5363, 0.8654], ["Be", 0.5777, 0.9097, 0.8868], ["Be", 0.9739, 0.7733, 0.67], ["Be", 0.2825, 0.158, 0.7172], ["O", 0.4423, 0.2126, 0.8328], ["O", 0.9788, 0.5038, 0.961], ["Be", 0.1765, 0.8276, 0.6868], ["O", 0.6112, 0.0977, 0.8151], ["O", 0.3663, 0.4628, 0.8591], ["O", 0.1122, 0.7953, 0.6537], ["Be", 0.2014, 0.4029, 0.8557], ["O", 0.525, 0.0097, 0.876], ["O", 0.8461, 0.1828, 0.7874], ["O", 0.1772, 0.0313, 0.7412]]}, "structure_after_r2scan": {"lattice_angstrom": [[9.567, 5.524, 0.0], [-9.567, 5.524, 0.0], [0.0, 0.0, 45.67]], "sites_fractional": [["Ga", 0.0081, 0.4986, 0.6145], ["Ga", 0.162, 0.8286, 0.6144], ["Ga", 0.0063, 0.0062, 0.6123], ["Ga", 0.1762, 0.3356, 0.6139], ["Ga", 0.3369, 0.6628, 0.6141], ["Ga", 0.3349, 0.1667, 0.6131], ["Ga", 0.5088, 0.5059, 0.6151], ["Ga", 0.6763, 0.8428, 0.6146], ["Ga", 0.503, 0.0039, 0.6133], ["Ga", 0.6758, 0.3354, 0.6168], ["Ga", 0.8348, 0.6699, 0.6161], ["Ga", 0.8406, 0.1689, 0.6135], ["N", 0.1714, 0.6671, 0.6006], ["N", 0.3323, 0.9963, 0.6005], ["N", 0.1739, 0.1706, 0.5984], ["N", 0.3411, 0.5005, 0.5993], ["N", 0.5031, 0.8358, 0.6016], ["N", 0.5078, 0.3351, 0.6023], ["N", 0.6725, 0.6729, 0.6006], ["N", 0.839, 0.0044, 0.5986], ["N", 0.672, 0.1693, 0.6006], ["N", 0.8396, 0.5031, 0.6022], ["N", 0.9998, 0.8343, 0.6002], ["N", 0.008, 0.3339, 0.5996], ["Ga", 0.1673, 0.6667, 0.5578], ["Ga", 0.3325, 0.999, 0.5576], ["Ga", 0.1674, 0.1676, 0.5567], ["Ga", 0.3342, 0.4996, 0.5573], ["Ga", 0.5004, 0.8334, 0.5581], ["Ga", 0.5015, 0.3341, 0.5584], ["Ga", 0.6677, 0.6677, 0.558], ["Ga", 0.8339, 0.0005, 0.5569], ["Ga", 0.6678, 0.1676, 0.5577], ["Ga", 0.8341, 0.5007, 0.5585], ["Ga", 0.9993, 0.8331, 0.5577], ["Ga", 0.0014, 0.3333, 0.5574], ["N", 0.0, 0.5, 0.5435], ["N", 0.1667, 0.8333, 0.5435], ["N", 0.0, 0.0, 0.5435], ["N", 0.1667, 0.3333, 0.5435], ["N", 0.3333, 0.6667, 0.5435], ["N", 0.3333, 0.1667, 0.5435], ["N", 0.5, 0.5, 0.5435], ["N", 0.6667, 0.8333, 0.5435], ["N", 0.5, 0.0, 0.5435], ["N", 0.6667, 0.3333, 0.5435], ["N", 0.8333, 0.6667, 0.5435], ["N", 0.8333, 0.1667, 0.5435], ["Ga", 0.0, 0.5, 0.5006], ["Ga", 0.1667, 0.8333, 0.5006], ["Ga", 0.0, 0.0, 0.5006], ["Ga", 0.1667, 0.3333, 0.5006], ["Ga", 0.3333, 0.6667, 0.5006], ["Ga", 0.3333, 0.1667, 0.5006], ["Ga", 0.5, 0.5, 0.5006], ["Ga", 0.6667, 0.8333, 0.5006], ["Ga", 0.5, 0.0, 0.5006], ["Ga", 0.6667, 0.3333, 0.5006], ["Ga", 0.8333, 0.6667, 0.5006], ["Ga", 0.8333, 0.1667, 0.5006], ["N", 0.1667, 0.6667, 0.4866], ["N", 0.3333, 1.0, 0.4866], ["N", 0.1667, 0.1667, 0.4866], ["N", 0.3333, 0.5, 0.4866], ["N", 0.5, 0.8333, 0.4866], ["N", 0.5, 0.3333, 0.4866], ["N", 0.6667, 0.6667, 0.4866], ["N", 0.8333, 1.0, 0.4866], ["N", 0.6667, 0.1667, 0.4866], ["N", 0.8333, 0.5, 0.4866], ["N", 0.0, 0.8333, 0.4866], ["N", 1.0, 0.3333, 0.4866], ["Ga", 0.1667, 0.6667, 0.4438], ["Ga", 0.3333, 1.0, 0.4438], ["Ga", 0.1667, 0.1667, 0.4438], ["Ga", 0.3333, 0.5, 0.4438], ["Ga", 0.5, 0.8333, 0.4438], ["Ga", 0.5, 0.3333, 0.4438], ["Ga", 0.6667, 0.6667, 0.4438], ["Ga", 0.8333, 1.0, 0.4438], ["Ga", 0.6667, 0.1667, 0.4438], ["Ga", 0.8333, 0.5, 0.4438], ["Ga", 0.0, 0.8333, 0.4438], ["Ga", 1.0, 0.3333, 0.4438], ["N", 0.0, 0.5, 0.4297], ["N", 0.1667, 0.8333, 0.4297], ["N", 0.0, 0.0, 0.4297], ["N", 0.1667, 0.3333, 0.4297], ["N", 0.3333, 0.6667, 0.4297], ["N", 0.3333, 0.1667, 0.4297], ["N", 0.5, 0.5, 0.4297], ["N", 0.6667, 0.8333, 0.4297], ["N", 0.5, 0.0, 0.4297], ["N", 0.6667, 0.3333, 0.4297], ["N", 0.8333, 0.6667, 0.4297], ["N", 0.8333, 0.1667, 0.4297], ["Ga", 0.0, 0.5, 0.3869], ["Ga", 0.1667, 0.8333, 0.3869], ["Ga", 0.0, 0.0, 0.3869], ["Ga", 0.1667, 0.3333, 0.3869], ["Ga", 0.3333, 0.6667, 0.3869], ["Ga", 0.3333, 0.1667, 0.3869], ["Ga", 0.5, 0.5, 0.3869], ["Ga", 0.6667, 0.8333, 0.3869], ["Ga", 0.5, 0.0, 0.3869], ["Ga", 0.6667, 0.3333, 0.3869], ["Ga", 0.8333, 0.6667, 0.3869], ["Ga", 0.8333, 0.1667, 0.3869], ["N", 0.1667, 0.6667, 0.3729], ["N", 0.3333, 1.0, 0.3729], ["N", 0.1667, 0.1667, 0.3729], ["N", 0.3333, 0.5, 0.3729], ["N", 0.5, 0.8333, 0.3729], ["N", 0.5, 0.3333, 0.3729], ["N", 0.6667, 0.6667, 0.3729], ["N", 0.8333, 1.0, 0.3729], ["N", 0.6667, 0.1667, 0.3729], ["N", 0.8333, 0.5, 0.3729], ["N", 0.0, 0.8333, 0.3729], ["N", 1.0, 0.3333, 0.3729], ["H", 0.3333, 1.0, 0.3505], ["H", 0.1667, 0.1667, 0.3505], ["H", 0.3333, 0.5, 0.3505], ["H", 0.5, 0.8333, 0.3505], ["H", 0.6667, 0.6667, 0.3505], ["H", 0.6667, 0.1667, 0.3505], ["H", 0.8333, 0.5, 0.3505], ["H", 0.0, 0.8333, 0.3505], ["H", 1.0, 0.3333, 0.3505], ["Ga", 0.9919, 0.496, 0.002], ["Ga", 0.1646, 0.8321, 0.0028], ["Ga", 0.9869, 0.9924, 0.0009], ["Ga", 0.1721, 0.3405, 0.003], ["Ga", 0.3276, 0.6656, 0.9995], ["Ga", 0.3153, 0.1534, 0.9973], ["Ga", 0.5007, 0.4999, 0.9978], ["Ga", 0.6514, 0.8293, 0.999], ["Ga", 0.4946, 0.0057, 0.9994], ["Ga", 0.6631, 0.3278, 0.0006], ["Ga", 0.8296, 0.6663, 0.9996], ["Ga", 0.8417, 0.1697, 0.9993], ["N", 0.1608, 0.6613, 0.0147], ["N", 0.3288, 0.0007, 0.0155], ["N", 0.1568, 0.163, 0.0137], ["N", 0.3407, 0.5074, 0.0145], ["N", 0.49, 0.8355, 0.0135], ["N", 0.4904, 0.3254, 0.0113], ["N", 0.6627, 0.6674, 0.013], ["N", 0.8212, 0.9941, 0.0138], ["N", 0.6699, 0.1643, 0.0134], ["N", 0.8257, 0.4982, 0.0145], ["N", 0.996, 0.8306, 0.0144], ["N", 0.0017, 0.3363, 0.0153], ["Ga", 0.1665, 0.6657, 0.0572], ["Ga", 0.3335, 0.001, 0.0572], ["Ga", 0.1659, 0.1656, 0.0566], ["Ga", 0.3356, 0.5021, 0.057], ["Ga", 0.4986, 0.834, 0.0563], ["Ga", 0.4978, 0.3319, 0.0555], ["Ga", 0.6659, 0.6668, 0.0561], ["Ga", 0.8311, 0.9991, 0.0566], ["Ga", 0.6674, 0.1658, 0.0564], ["Ga", 0.8322, 0.5001, 0.057], ["Ga", 0.9992, 0.8328, 0.057], ["Ga", 0.9999, 0.3335, 0.0575], ["N", 0.0, 0.5, 0.0709], ["N", 0.1667, 0.8333, 0.0709], ["N", 0.0, 0.0, 0.0709], ["N", 0.1667, 0.3333, 0.0709], ["N", 0.3333, 0.6667, 0.0709], ["N", 0.3333, 0.1667, 0.0709], ["N", 0.5, 0.5, 0.0709], ["N", 0.6667, 0.8333, 0.0709], ["N", 0.5, 0.0, 0.0709], ["N", 0.6667, 0.3333, 0.0709], ["N", 0.8333, 0.6667, 0.0709], ["N", 0.8333, 0.1667, 0.0709], ["Ga", 0.0, 0.5, 0.1137], ["Ga", 0.1667, 0.8333, 0.1137], ["Ga", 0.0, 0.0, 0.1137], ["Ga", 0.1667, 0.3333, 0.1137], ["Ga", 0.3333, 0.6667, 0.1137], ["Ga", 0.3333, 0.1667, 0.1137], ["Ga", 0.5, 0.5, 0.1137], ["Ga", 0.6667, 0.8333, 0.1137], ["Ga", 0.5, 0.0, 0.1137], ["Ga", 0.6667, 0.3333, 0.1137], ["Ga", 0.8333, 0.6667, 0.1137], ["Ga", 0.8333, 0.1667, 0.1137], ["N", 0.1667, 0.6667, 0.1278], ["N", 0.3333, 1.0, 0.1278], ["N", 0.1667, 0.1667, 0.1278], ["N", 0.3333, 0.5, 0.1278], ["N", 0.5, 0.8333, 0.1278], ["N", 0.5, 0.3333, 0.1278], ["N", 0.6667, 0.6667, 0.1278], ["N", 0.8333, 1.0, 0.1278], ["N", 0.6667, 0.1667, 0.1278], ["N", 0.8333, 0.5, 0.1278], ["N", 0.0, 0.8333, 0.1278], ["N", 1.0, 0.3333, 0.1278], ["Ga", 0.1667, 0.6667, 0.1706], ["Ga", 0.3333, 1.0, 0.1706], ["Ga", 0.1667, 0.1667, 0.1706], ["Ga", 0.3333, 0.5, 0.1706], ["Ga", 0.5, 0.8333, 0.1706], ["Ga", 0.5, 0.3333, 0.1706], ["Ga", 0.6667, 0.6667, 0.1706], ["Ga", 0.8333, 1.0, 0.1706], ["Ga", 0.6667, 0.1667, 0.1706], ["Ga", 0.8333, 0.5, 0.1706], ["Ga", 0.0, 0.8333, 0.1706], ["Ga", 1.0, 0.3333, 0.1706], ["N", 0.0, 0.5, 0.1846], ["N", 0.1667, 0.8333, 0.1846], ["N", 0.0, 0.0, 0.1846], ["N", 0.1667, 0.3333, 0.1846], ["N", 0.3333, 0.6667, 0.1846], ["N", 0.3333, 0.1667, 0.1846], ["N", 0.5, 0.5, 0.1846], ["N", 0.6667, 0.8333, 0.1846], ["N", 0.5, 0.0, 0.1846], ["N", 0.6667, 0.3333, 0.1846], ["N", 0.8333, 0.6667, 0.1846], ["N", 0.8333, 0.1667, 0.1846], ["Ga", 0.0, 0.5, 0.2275], ["Ga", 0.1667, 0.8333, 0.2275], ["Ga", 0.0, 0.0, 0.2275], ["Ga", 0.1667, 0.3333, 0.2275], ["Ga", 0.3333, 0.6667, 0.2275], ["Ga", 0.3333, 0.1667, 0.2275], ["Ga", 0.5, 0.5, 0.2275], ["Ga", 0.6667, 0.8333, 0.2275], ["Ga", 0.5, 0.0, 0.2275], ["Ga", 0.6667, 0.3333, 0.2275], ["Ga", 0.8333, 0.6667, 0.2275], ["Ga", 0.8333, 0.1667, 0.2275], ["N", 0.1667, 0.6667, 0.2415], ["N", 0.3333, 1.0, 0.2415], ["N", 0.1667, 0.1667, 0.2415], ["N", 0.3333, 0.5, 0.2415], ["N", 0.5, 0.8333, 0.2415], ["N", 0.5, 0.3333, 0.2415], ["N", 0.6667, 0.6667, 0.2415], ["N", 0.8333, 1.0, 0.2415], ["N", 0.6667, 0.1667, 0.2415], ["N", 0.8333, 0.5, 0.2415], ["N", 0.0, 0.8333, 0.2415], ["N", 1.0, 0.3333, 0.2415], ["H", 0.3333, 1.0, 0.2638], ["H", 0.1667, 0.1667, 0.2638], ["H", 0.3333, 0.5, 0.2638], ["H", 0.5, 0.8333, 0.2638], ["H", 0.6667, 0.6667, 0.2638], ["H", 0.6667, 0.1667, 0.2638], ["H", 0.8333, 0.5, 0.2638], ["H", 0.0, 0.8333, 0.2638], ["H", 1.0, 0.3333, 0.2638], ["Ga", 0.5289, 0.8011, 0.7549], ["O", 0.3823, 0.0536, 0.7756], ["Be", 0.3777, 0.5208, 0.8274], ["O", 0.8885, 0.8412, 0.7448], ["Be", 0.7713, 0.6316, 0.82], ["Be", 0.4527, 0.77, 0.9412], ["O", 0.3377, 0.4174, 0.7563], ["Be", 0.4247, 0.4463, 0.8882], ["Be", 0.0411, 0.5466, 0.6815], ["Ga", 0.1948, 0.6616, 0.7377], ["O", 0.3254, 0.4816, 0.6989], ["O", 0.1185, 0.6146, 0.7969], ["O", 0.0451, 0.9014, 0.9207], ["O", 0.0974, 0.2625, 0.873], ["Be", 0.3716, 0.5049, 0.6652], ["Be", 0.1023, 0.0377, 0.9425], ["Be", 0.6956, 0.0971, 0.7298], ["Be", 0.5194, 0.0394, 0.784], ["Be", 0.799, 0.9083, 0.8933], ["O", 0.3614, 0.6616, 0.74], ["O", 0.0711, 0.1578, 0.9279], ["Be", 0.9281, 0.5654, 0.8978], ["Be", 0.1284, 0.8337, 0.9047], ["Be", 0.136, 0.4971, 0.8158], ["Be", 0.3827, 0.8919, 0.8914], ["Be", 0.3006, 0.6831, 0.8511], ["Be", 0.3044, 0.9729, 0.9491], ["Be", 0.7732, 0.254, 0.7673], ["Be", 0.1722, 0.1575, 0.6633], ["O", 0.0806, 0.8606, 0.8689], ["Be", 0.7552, 0.493, 0.7719], ["Be", 0.911, 0.2443, 0.8177], ["O", 0.2199, 0.3303, 0.6536], ["O", 0.0743, 0.6727, 0.9106], ["O", 0.0585, 0.4845, 0.7464], ["Be", 0.6089, 0.3469, 0.8981], ["O", 0.2958, 0.1292, 0.6529], ["Be", 0.8262, 0.4409, 0.947], ["O", 0.6891, 0.318, 0.9606], ["O", 0.5026, 0.4982, 0.9565], ["O", 0.6192, 0.4378, 0.7534], ["O", 0.0331, 0.1571, 0.7477], ["O", 0.6702, 0.8843, 0.8151], ["O", 0.8952, 0.0327, 0.6983], ["Be", 0.1762, 0.7717, 0.7922], ["Be", 0.6016, 0.807, 0.6767], ["O", 0.8254, 0.6723, 0.6573], ["Be", 0.3465, 0.421, 0.9438], ["Be", 0.0254, 0.1617, 0.7123], ["O", 0.1848, 0.6732, 0.6955], ["Be", 0.635, 0.1737, 0.6697], ["Be", 0.9178, 0.1784, 0.7589], ["Be", 0.3312, 0.694, 0.6811], ["O", 0.1685, 0.5329, 0.8546], ["Be", 0.3608, 0.0517, 0.6662], ["O", 0.6674, 0.3046, 0.8705], ["Ga", 0.7815, 0.875, 0.7181], ["Be", 0.7312, 0.046, 0.8165], ["O", 0.2851, 0.8049, 0.8629], ["O", 0.8609, 0.1248, 0.8396], ["O", 0.2488, 0.0841, 0.959], ["Be", 0.0736, 0.2655, 0.9497], ["O", 0.8275, 0.6663, 0.9593], ["Be", 0.262, 0.9633, 0.7555], ["O", 0.0277, 0.4652, 0.6533], ["O", 0.6736, 0.857, 0.8722], ["Be", 0.6627, 0.6006, 0.6771], ["Be", 0.334, 0.511, 0.7315], ["O", 0.5736, 0.4726, 0.8966], ["O", 0.6832, 0.4793, 0.8315], ["O", 0.9042, 0.459, 0.6993], ["Be", 0.4721, 0.9621, 0.6874], ["O", 0.7106, 0.8991, 0.6533], ["O", 0.2244, 0.4267, 0.8102], ["Ga", 0.1414, 0.6577, 0.9461], ["O", 0.4994, 0.0512, 0.6538], ["O", 0.469, 0.871, 0.7839], ["O", 0.9439, 0.9571, 0.9611], ["O", 0.1887, 0.8267, 0.9632], ["O", 0.6753, 0.9453, 0.7357], ["Be", 0.9696, 0.3154, 0.6677], ["Be", 0.8703, 0.0333, 0.6642], ["O", 0.4109, 0.684, 0.8294], ["Be", 0.5334, 0.1575, 0.729], ["Be", 0.9433, 0.8545, 0.857], ["O", 0.183, 0.1907, 0.6991], ["O", 0.8318, 0.4133, 0.7749], ["Be", 0.5104, 0.8155, 0.8119], ["O", 0.9214, 0.1914, 0.9622], ["Be", 0.5581, 0.1899, 0.9448], ["Be", 0.524, 0.3762, 0.8268], ["O", 0.4692, 0.0458, 0.9608], ["O", 0.7014, 0.3223, 0.6576], ["O", 0.7844, 0.9946, 0.9196], ["O", 0.311, 0.3858, 0.9121], ["Be", 0.9949, 0.4981, 0.7767], ["O", 0.2321, 0.1285, 0.8918], ["Be", 0.7141, 0.8317, 0.8418], ["O", 0.815, 0.7655, 0.8386], ["O", 0.6628, 0.4773, 0.6965], ["Be", 0.7805, 0.7393, 0.7669], ["O", 0.2106, 0.3702, 0.9634], ["O", 0.0165, 0.0452, 0.6514], ["O", 0.6561, 0.7263, 0.696], ["O", 0.3323, 0.6197, 0.653], ["O", 0.8604, 0.1749, 0.6541], ["Be", 0.1832, 0.2406, 0.9001], ["O", 0.2961, 0.9465, 0.9122], ["O", 0.7936, 0.485, 0.9172], ["O", 0.4549, 0.4438, 0.8072], ["O", 0.3239, 0.9555, 0.6932], ["O", 0.2131, 0.1792, 0.7909], ["Be", 0.0313, 0.884, 0.7292], ["O", 0.3115, 0.6694, 0.9578], ["O", 0.5003, 0.2161, 0.9165], ["O", 0.6206, 0.7003, 0.7641], ["O", 0.7607, 0.7663, 0.9193], ["Ga", 0.5653, 0.144, 0.8494], ["O", 0.5944, 0.8103, 0.9592], ["Be", 0.9665, 0.1316, 0.8621], ["Be", 0.1872, 0.847, 0.8487], ["Be", 0.348, 0.1114, 0.9061], ["O", 0.8007, 0.6388, 0.7866], ["O", 0.6036, 0.1116, 0.7025], ["O", 0.4458, 0.2271, 0.7201], ["Be", 0.7008, 0.8534, 0.9347], ["Be", 0.0094, 0.4845, 0.8512], ["O", 0.4601, 0.8165, 0.9096], ["Be", 0.0867, 0.9926, 0.8896], ["Be", 0.9016, 0.8144, 0.9406], ["Be", 0.9088, 0.0714, 0.9406], ["Be", 0.7595, 0.4407, 0.8545], ["O", 0.1855, 0.8031, 0.7574], ["O", 0.9716, 0.395, 0.8234], ["Be", 0.5686, 0.3883, 0.7212], ["Ga", 0.6713, 0.5718, 0.93], ["O", 0.0374, 0.816, 0.7011], ["O", 0.196, 0.8905, 0.8156], ["O", 0.6144, 0.1394, 0.7557], ["Be", 0.1338, 0.1205, 0.762], ["Ga", 0.5189, 0.5095, 0.77], ["Be", 0.7663, 0.4354, 0.6838], ["Ga", 0.3029, 0.0903, 0.8073], ["O", 0.8466, 0.2321, 0.7364], ["Be", 0.2788, 0.3509, 0.7903], ["O", 0.0417, 0.3145, 0.6979], ["Be", 0.1953, 0.342, 0.689], ["Be", 0.9579, 0.3761, 0.721], ["O", 0.9473, 0.9825, 0.8746], ["O", 0.5217, 0.5359, 0.6551], ["O", 0.4755, 0.8254, 0.6868], ["O", 0.9137, 0.5304, 0.865], ["Be", 0.5783, 0.9049, 0.8861], ["Be", 0.9737, 0.7701, 0.6699], ["Be", 0.2822, 0.1557, 0.7172], ["O", 0.4439, 0.2095, 0.8323], ["O", 0.98, 0.5018, 0.9608], ["Be", 0.1752, 0.8223, 0.687], ["O", 0.6107, 0.0927, 0.8148], ["O", 0.3645, 0.4583, 0.859], ["O", 0.113, 0.7935, 0.6537], ["Be", 0.2034, 0.4056, 0.8602], ["O", 0.5278, 0.0074, 0.876], ["O", 0.8445, 0.1754, 0.7876], ["O", 0.1764, 0.0276, 0.7409]]}, "definitions": "The barrier for holes is the channel's valence edge less the insulator's, and that for electrons is the insulator's conduction edge less the channel's. By our own rule, the glass's valence edge passes over one filled level for every 20 anions, which in oxides usually puts it 0.2 to 0.7 eV under the highest, and with nitrogen can put it further. Its conduction edge passes over up to as many empty levels that are spread over fewer than ten atoms.", "run_times": ["r²SCAN and HSE06 on the channel's crystal (4 atoms): 11 s on 16 vCPUs (Intel Xeon).", "melt, quench and vibrations of the glass with PET-MAD, 6 runs (156 atoms): 3,368 to 5,011 s each on 4 vCPUs (AMD EPYC).", "r²SCAN relaxation of the glass in the DFT code, 6 runs (156 atoms): 132 to 543 s each on 16 vCPUs (AMD EPYC, Intel Xeon).", "levels of the glass in the DFT code, once with HSE06 and twice with dielectric-dependent PBE0, 6 runs (156 atoms): 239 to 537 s each on 16 vCPUs (AMD EPYC, Intel Xeon).", "melt and quench of the insulator on the channel with PET-MAD, 10 runs (333 atoms): 905 to 2,586 s each on 16 vCPUs (AMD EPYC, Intel Xeon).", "r²SCAN relaxation of the stack in the DFT code, 10 runs (423 atoms): 280 to 641 s each on 16 vCPUs (AMD EPYC, Intel Xeon)."]}